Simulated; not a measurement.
{"formula": "Ba3SrBe2O6", "space_group": "P-3m1", "property": "refractive index and optical absorption", "method": {"name": "r²SCAN by independent particles, moved to HSE06's gap, without excitons, local fields, phonons or spin–orbit coupling", "program": "dft", "known_error": "In our tests on 54 crystals with direct gaps over 1.2 eV, it missed the refractive index measured below the gap by 3% on average, while Abbe numbers were about a quarter too high, and absorption near the edge was often only half the measured."}, "notes": ["The onsets share the error of HSE06's gap. In our tests on 150 semiconductors to which it gave 1 to 4 eV, HSE06 missed the measured gap by 0.3 eV on average, and was up to about 1 eV too narrow in ionic ones.", "The remaining notes are on the crystal's structure and ground state.", "The gap in r²SCAN is typically 20 to 30% too narrow, by our tests."], "values": {"refractive_index_at_long_wavelengths": 1.83, "electronic_permittivity": 3.33, "refractive_index_at_589_nm": 1.86, "refractive_index_at_589_nm_by_polarisation": {"across c": 1.84, "along c": 1.9}, "birefringence_at_long_wavelengths": 0.047, "birefringence_at_589_nm": 0.054, "abbe_number": 33, "onset_of_direct_absorption_at_1_per_μm_eV": 4.34, "onset_above_band_gap_eV": 0.67, "onset_of_direct_absorption_at_10_per_μm_eV": 5.5, "direct_absorption_at_589_nm_per_μm": 0, "efficiency_of_an_ideal_solar_cell_0.5_μm_thick_by_direct_absorption_percent": 0.0}, "structure": {"cell": {"a": 5.886, "c": 6.936}, "sites": [["Ba", "1a", 0, 0, 0], ["Ba", "2d", "1/3", "2/3", 0.3145], ["Sr", "1b", 0, 0, 0.5], ["Be", "2d", "1/3", "2/3", 0.7434], ["O", "6i", 0.1833, 0.8167, 0.7248]], "relaxed_in": "r²SCAN", "starting_structure": "a calculated one from the Alexandria database"}, "ground_state": {"method": "r²SCAN", "program": "dft", "energy_above_hull_meV_per_atom": 92, "magnetic_order": "none"}, "notes_on_the_results": {"notes": ["Every transition is moved up by 0.88 eV, which makes the least direct gap 3.68 eV, as in HSE06. That is also its band gap.", "The transition across r²SCAN's least direct gap, at Γ, is forbidden or nearly so: its Kane energy 2|p|²/m is under 0.01 eV. The first transition at that point whose mean Kane energy is 1 eV or more lies 1.71 eV higher.", "Direct absorption that is under 1 per μm, but can still matter in a thick piece, begins at the least direct gap of 3.68 eV.", "Some polarisation reaches 1 per μm at 4.16 eV, and at 4.73 eV all of them do, a spread of 0.57 eV. By axis, it is first reached at 4.16 eV across c and 4.73 eV along c.", "Up to 11 eV, the mean ε₂, smoothed by 0.1 eV, has a peak of 4.9 at 7.3 eV."]}, "run_times": {"this_property": ["HSE06 single point with band energies (12 atoms, 4×4×4 k-mesh, bands at 1 k-point): 22 s on 16 vCPUs (Intel Xeon).", "r²SCAN single point with independent-particle optics (12 atoms, 100 k-points, 103 bands, k·p interpolation between the k-points): 29 s on 4 vCPUs (Intel Xeon).", "r²SCAN single point with independent-particle optics (12 atoms, 100 k-points, 1 k-point for the optics, 41 empty bands): 10 s on 4 vCPUs (Intel Xeon).", "Together these used 8.5 vCPU-minutes."]}}